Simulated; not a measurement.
{"formula": "LiTl2PaTe4", "space_group": "P2/m", "property": "orbital make-up of the electronic states", "method": {"name": "r²SCAN+rVV10, with Löwdin's projections of the states", "program": "our DFT code", "known_error": "In our tests on 61 crystals, our DFT code and VASP agreed within 0.05 eV on a centre and 1 point on a share nine times in ten, but another choice of orbitals often changes a share by 10 to 60% of itself, and typically moves a centre by 0.1 eV, or by 0.3 for an early metal's d and 0.7 for a metal's p."}, "notes": ["Our DFT code projects the states on free atoms' orbitals, made orthogonal by Löwdin's method, and our own script averages over energy, so counts and shares are approximate.", "A shell's centre is the mean energy of the middle 80% of its filled states, over all its element's atoms, and its marks are the means around their 10% and 90% points. Its count includes its share of the bonds, so a formally empty shell has one too.", "In reality the 5f states of Pa are much changed by spin–orbit coupling and by correlation, which are left out, so their figures are only a rough guide.", "The shares of the highest filled and the lowest empty state are means over any states that are degenerate with them. Those within 0.3 eV can differ, since a flatter band nearby can outweigh that state.", "The rest of the states lies in shells that aren't named, such as most elements' outer s, or in no orbital, as between the atoms. Most metals' empty p shells aren't projected on, so their neighbours' counts and shares take in part of that weight.", "The d shell of Pa is wide enough to take in part of the neighbours' states, so its weight in the filled states can be too high.", "These states are calculated without spin–orbit coupling, which would split Te 5p and Tl 6p, and could mix or swap the make-up of the band edges.", "The remaining notes are on the crystal's structure and ground state.", "Few compounds of Pa have been made, so a missing competing phase is likelier than usual.", "The ground state's two gaps alone don't show whether spin–orbit coupling has inverted the bands.", "With spin–orbit coupling a gap in r²SCAN+rVV10 is usually too narrow, unless the bands are inverted, so it needn't be nearer the real one than the gap without."], "caution": "The crystal's structure or ground state is in some doubt; see the notes after the results.", "structure": {"cell": {"a": 7.358, "b": 4.447, "c": 8.412, "beta": 107.2}, "sites": [["Li", "1a", 0, 0, 0], ["Tl", "1f", 0, 0.5, 0.5], ["Tl", "1g", 0.5, 0, 0.5], ["Pa", "1e", 0.5, 0.5, 0], ["Te", "2m", 0.2631, 0, 0.7887], ["Te", "2n", 0.2477, 0.5, 0.2107]], "relaxed_in": "r²SCAN+rVV10", "starting_structure": "a calculated one from the Alexandria database"}, "values": {"filled_shells": {"Tl 6s": {"electrons_per_atom": 1.9, "centre_eV": -4.88, "lower_mark_eV": -6.2, "upper_mark_eV": -1.1}, "Tl 6p": {"electrons_per_atom": 1.1, "centre_eV": null, "lower_mark_eV": null, "upper_mark_eV": -1.2}, "Pa 6d": {"electrons_per_atom": 2.9, "centre_eV": null, "lower_mark_eV": null, "upper_mark_eV": -1.2}, "Pa 5f": {"electrons_per_atom": 1.7, "centre_eV": -1.22, "lower_mark_eV": -2.7, "upper_mark_eV": -0.5}, "Te 5s": {"electrons_per_atom": 1.7, "centre_eV": -10.55, "lower_mark_eV": -11.4, "upper_mark_eV": -8.6}, "Te 5p": {"electrons_per_atom": 4.3, "centre_eV": -2.05, "lower_mark_eV": -4.0, "upper_mark_eV": -0.8}}, "shares_within_0.3_eV_of_the_valence_band_top_percent": {"Te 5p": 55, "Pa 5f": 22, "Tl 6s": 14, "Pa 6d": 6, "Tl 6p": 1, "Te 5s": 1, "the rest": 1}, "shares_within_0.3_eV_of_the_conduction_band_bottom_percent": {"Pa 5f": 91, "Pa 6d": 4, "Tl 6p": 2, "Te 5p": 2, "the rest": 1}, "shares_of_the_highest_filled_state_percent": {"Pa 5f": 45, "Te 5p": 38, "Tl 6s": 15, "Te 5s": 1, "the rest": 1}, "shares_of_the_lowest_empty_state_percent": {"Pa 5f": 87, "Tl 6p": 6, "Pa 6d": 6, "the rest": 1}}, "ground_state": {"method": "r²SCAN+rVV10", "program": "our DFT code", "energy_above_hull_meV_per_atom": 12, "magnetic_order": "none"}, "notes_on_the_results": {"notes": ["Part of Tl 6p lies far down, among the s bands, which pull its lower mark down to −10.7 eV, and can pull its centre too, which comes out at −3.94 eV, so neither is given as a value.", "Part of Pa 6d lies far down, among the s bands, which pull its lower mark down to −10.6 eV, and can pull its centre too, which comes out at −3.47 eV, so neither is given as a value.", "Energies are from the valence-band top, and states are counted down to −12 eV, or −17 for Tl 6s, Tl 6p, Pa 6d, Te 5s and Te 5p. A shell may have gaps between its marks, so its centre is a mean and needn't be a level. Weight in a distant band can pull a mark far out, and the centre too.", "The remaining notes are on the crystal's structure and ground state.", "In r²SCAN+rVV10, a gap as narrow as this crystal's is often half the real one, or less."]}, "run_times": {"this_property": ["Our DFT code, r²SCAN+rVV10 single point with density of states (8 atoms, 112 k-points, 728-point k-mesh for the density of states): 31 s on 16 vCPUs (Intel Xeon)."]}}